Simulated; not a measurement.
{"molecule": "ZrCl2(NH2)", "what": "The cross section and rate for the ionisation of amidodichlorozirconium by electrons, with its polarisability, in the gas", "formula": "H2Cl2NZr", "ligands": {"NH2": "amido"}, "about": "Each species is calculated as one molecule in vacuum, in its lowest form found. Molecules are chosen to fill series, and some have never been made.", "series": ["The ions of MCl2(NH2), in the gas", "The ions of Zr(NH2)X2, in the gas", "The ions of ZrCl2X, in the gas", "The ions of ZrClₙ(NH2), in the gas", "The ions of ZrCl₃₋ₙ(NH2)ₙ, in the gas", "The ions of ZrCl2(NH2)ₙ, in the gas"], "method": {"structure": "The lowest form found of the neutral, a doublet, from starts that the learned potential OrbMol-v2 proposed. It was relaxed in ωB97X-D3(BJ), in PySCF.", "cross_section": "The binary-encounter-Bethe (BEB) model of Kim and Rudd (Phys. Rev. A 50, 3954), a formula with no fitted constant, on the binding and kinetic energies of Hartree–Fock orbitals from PySCF 2.15.1. Those are in def2-TZVP. The level with the largest share (99%) of the orbital that ωB97X-D3(BJ)'s ion lacks is moved to ωB97M-V's vertical ionisation energy, as is any that lies above that, and the others keep Hartree–Fock's energies, which are often too deep. The rates depend strongly on those levels, so they're rougher than the peak. It's the total over all the ions that a collision gives, but leaves out excitation followed by autoionisation. Orbitals of like energies are listed together. Atoms beyond Ne have that basis uncontracted, and SBKJC core potentials, after Huo and Kim (Chem. Phys. Lett. 319, 576). Ionisation from those cores is left out.", "on_G₀W₀'s_levels": "The same sum, on ωB97X-D3(BJ)'s orbitals in that basis, with their binding energies from PySCF's G₀W₀ (density-fitted, by analytic continuation), and with no level moved. Each estimates a band of the photoelectron spectrum, without spin–orbit coupling, though beyond about 20 eV a real band often breaks up into satellites. Levels that DFT puts deeper than 40 eV only keep DFT's energies, and are marked so. A level's make-up is Löwdin's, in the free atoms' orbitals. Each spin has levels of its own, which only roughly stand for the ion's multiplets.", "dipole_and_polarisability": "ωB97M-V without its VV10 term, in PySCF, with all electrons in x2c-TZVPPall and diffuse functions. The polarisability is the electronic part alone, from the dipole in small static fields."}, "checks_against_measurements": ["On 1 measured peak cross section of a transition metal's compound, BEB on Hartree–Fock's levels is off by 0.30 Å² (2.0%), but that is too few to judge. BEB on G₀W₀'s levels is off by 9.7%.", "The rates, and the cross sections away from the peak, aren't checked.", "On 23 measured first photoelectron bands of transition metals' compounds (mostly closed shells), G₀W₀ is off by a mean of 0.25 eV (2.6%) and at most 0.7 eV, which passes the limit of 5% that was set beforehand. Their deeper levels aren't checked.", "On 16 measured polarisabilities (of hydrides, halides, three metallocenes and OsO4), ωB97M-V is off by a mean of 0.31 Å³ (3.6%), which passes the limit of 6% that was set beforehand, as do its trends. It had no case like this one, so this counts as unchecked."], "vertical_ionisation_energy_eV": {"ωB97M-V": 7.29, "PBE0-D3(BJ)": 7.28, "r²SCAN-D4": 7.24, "B2GP-PLYP-D3(BJ)": 7.25, "CCSD(T)": 7.29}, "Hartree–Fock_orbitals_[binding_eV,kinetic_eV,electrons]": [[8.7, 30.6, 1, "moved to the ionisation energy"], [11.4, 36.3, 1], [11.7, 38.3, 1], [12.6, 22.9, 6], [12.8, 22.0, 2], [13.4, 26.0, 2], [14.0, 25.2, 2], [15.2, 42.1, 2], [18.0, 34.8, 2], [28.8, 16.3, 4], [30.3, 49.9, 2], [40.8, 42.1, 1], [42.2, 40.0, 3], [42.8, 40.3, 2], [69.5, 27.7, 2], [423.2, 601.9, 2]], "BEB_cross_section_Å²": {"8 eV": 0.102, "10 eV": 0.395, "12 eV": 0.685, "15 eV": 2.26, "20 eV": 5.44, "30 eV": 9.39, "50 eV": 12.5, "70 eV": 13.0, "100 eV": 12.6, "200 eV": 9.86, "500 eV": 5.73, "1000 eV": 3.46}, "its_peak": {"eV": 71, "Å²": 13.0}, "BEB_rate_coefficient_for_Maxwellian_electrons_m³_per_s": {"kT = 2 eV": {"value": 5.4e-16, "with_the_methods'_highest_and_lowest_ionisation_energies": [5.4e-16, 5.6e-16]}, "kT = 3 eV": {"value": 3.5e-15, "with_the_methods'_highest_and_lowest_ionisation_energies": [3.5e-15, 3.5e-15]}, "kT = 5 eV": {"value": 2e-14, "with_the_methods'_highest_and_lowest_ionisation_energies": [2e-14, 2e-14]}, "kT = 10 eV": {"value": 9.7e-14, "with_the_methods'_highest_and_lowest_ionisation_energies": [9.7e-14, 9.7e-14]}}, "on_G₀W₀'s_levels": {"G₀W₀_levels_[binding_eV,kinetic_eV,electrons,make-up]": [[7.3, 29.7, 1, "70% Zr 4d, 25% Zr 5s"], [10.7, 38.3, 2, "84% N 2p"], [11.9, 23.4, 6, "94% Cl 3p"], [12.1, 22.4, 2, "88% Cl 3p"], [12.5, 26.4, 2, "85% Cl 3p"], [13.1, 25.3, 2, "81% Cl 3p"], [13.9, 42.7, 2, "64% N 2p"], [16.9, 35.7, 2, "64% N 2p, 31% H 1s"], [24.3, 16.4, 4, "90% Cl 3s"], [26.4, 50.6, 2, "59% N 2s, 28% H 1s"], [37.3, 40.5, 3, "97% Zr 4p"], [37.9, 40.3, 3, "97% Zr 4p"], [61.4, 27.8, 2, "98% Zr 4s", "DFT's"], [392.1, 601.4, 2, "100% N 1s", "DFT's"]], "BEB_cross_section_Å²": {"8 eV": 0.0976, "10 eV": 0.393, "12 eV": 0.818, "15 eV": 3.06, "20 eV": 6.58, "30 eV": 10.9, "50 eV": 14.2, "70 eV": 14.7, "100 eV": 14.1, "200 eV": 10.9, "500 eV": 6.29, "1000 eV": 3.78}, "its_peak": {"eV": 68, "Å²": 14.7}, "BEB_rate_coefficient_for_Maxwellian_electrons_m³_per_s": {"kT = 2 eV": 6.5e-16, "kT = 3 eV": 4.3e-15, "kT = 5 eV": 2.4e-14, "kT = 10 eV": 1.1e-13}, "agreement": "Its first level, at 7.32 eV, is within 1% of ωB97M-V's vertical ionisation energy. Its peak is 13% above that on Hartree–Fock's levels, and its rate at kT = 3 eV is 23% above theirs."}, "in_ωB97M-V": {"dipole_moment_D": 2.71, "mean_polarisability_Å³": 12.5}, "atoms_in_ωB97X-D3(BJ)_Å": "Zr 0.000 0.000 0.000; Cl 0.407 -2.226 -0.643; Cl 1.397 1.861 -0.345; N -1.729 0.352 0.958; H -2.044 1.254 1.297; H -2.431 -0.341 1.187", "run_times": ["ωB97X-D3(BJ) relaxations of a neutral species, with its vibrations, and its single points in four functionals and with spin–orbit coupling, and its ions at that structure, its Hartree–Fock orbitals and its dipole in small fields, in PySCF (6 atoms): 648 s on 4 vCPUs (AMD EPYC).", "ωB97X-D3(BJ) single points of a neutral and its cation, with the neutral's Hartree–Fock orbitals and G0W0 levels, in PySCF (6 atoms): 67 s on 4 vCPUs (AMD EPYC)."]}